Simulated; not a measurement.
{"formula": "Sc2MgAl", "space_group": "P4/mmm", "property": "orbital make-up of the electronic states", "method": {"name": "r²SCAN, with Löwdin's projections of the states", "program": "our DFT code", "known_error": "In our tests on 61 crystals, our DFT code and VASP agreed within 0.05 eV on a centre and 1 point on a share nine times in ten, but another choice of orbitals often changes a share by 10 to 60% of itself, and typically moves a centre by 0.1 eV, or by 0.3 for an early metal's d and 0.7 for a metal's p."}, "notes": ["Our DFT code projects the states on free atoms' orbitals, made orthogonal by Löwdin's method, and our own script averages over energy, so counts and shares are approximate.", "A shell's centre is the mean energy of the middle 80% of its filled states, over all its element's atoms, and its marks are the means around their 10% and 90% points. Its count includes its share of the bonds, so a formally empty shell has one too.", "Energies are from the Fermi level, and states are counted down to −17 eV. A shell may have gaps between its marks, so its centre is a mean and needn't be a level. Weight in a distant band can pull a mark far out, and the centre too.", "Densities of states are of both spins, and are converged to about 5%, except beside narrow peaks and in dips. Those at the Fermi level are averaged over about 0.1 eV, so beside a steep edge they take in its tail.", "The rest of the states lies in shells that aren't named, such as most elements' outer s, or in no orbital, as between the atoms. Most metals' empty p shells aren't projected on, so their neighbours' counts and shares take in part of that weight.", "The d shell of Sc is wide enough to take in part of the neighbours' states, so its weight in the filled states and at the Fermi level can be too high."], "caution": "The crystal's structure or ground state is in some doubt; see the notes after the results.", "values": {"filled_shells": {"Sc 3d": {"electrons_per_atom": 2.0, "centre_eV": -1.3, "lower_mark_eV": -3.6, "upper_mark_eV": -0.2}, "Al 3p": {"electrons_per_atom": 2.5, "centre_eV": -2.47, "lower_mark_eV": -5.5, "upper_mark_eV": -0.9}}, "states_at_the_fermi_level_per_eV_per_atom": 0.5, "mean_states_per_eV_per_atom_in_ranges_from_the_fermi_level": {"−1.5 to 0 eV": 0.67, "−0.3 to 0 eV": 0.6, "0 to 0.3 eV": 0.78, "0 to 1.5 eV": 0.9}, "shares_at_the_fermi_level_percent": {"Sc 3d": 72, "Al 3p": 6, "the rest": 22}, "states_at_the_fermi_level_per_eV_per_atom_of_its_element": {"Sc 3d": 0.73, "Al 3p": 0.12}}, "structure": {"cell": {"a": 3.156, "c": 8.563}, "sites": [["Sc", "2g", 0, 0, 0.2737], ["Mg", "1c", 0.5, 0.5, 0], ["Al", "1d", 0.5, 0.5, 0.5]], "relaxed_in": "r²SCAN", "starting_structure": "a calculated one from the Open Quantum Materials Database"}, "ground_state": {"method": "r²SCAN", "program": "our DFT code", "energy_above_hull_meV_per_atom": 37, "magnetic_order": "antiferromagnetic", "kind_of_order_is_decided_in_this_method": false}, "notes_on_the_results": {"notes": ["Within 1.5 eV of the Fermi level the density of states, per eV and atom and averaged over about 0.1 eV, is highest (1.27) at +0.55 eV. It stays above half of that from +0.08 to +0.97 eV. Within 1.5 eV of the Fermi level it is lowest (0.48) at −0.10 eV.", "The remaining notes are on the crystal's structure and ground state.", "Started from a learned potential's guess instead, DFT relaxes the crystal into another form, with space group P4/mmm and 21.08 Å³ per atom, which is 10 meV per atom lower.", "The crystal lies 37 meV per atom above another structure of this formula, one from the Materials Project in space group Fm-3m.", "Only some starts reach its moments, and DFT often gives such a metal moments that the real one lacks, so this one's may not be real."]}, "run_times": {"this_property": ["Our DFT code, r²SCAN single point with density of states (8 atoms, 363 k-points, 1,764-point k-mesh for the density of states, spin-polarised): 40 s on 16 vCPUs (Intel Xeon)."]}}